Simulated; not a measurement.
{"step": "CHCCHC* → 2 CHC*", "face": "Ru(10-15)", "about": "Part of a network of reactions for the thermal atomic layer deposition of Ru on itself. The slab was cut from the crystal at rev-vdW-DF2's lattice (a = 2.711, c = 4.276 Å), and is 7.2 Å thick, with its lowest 50% of atoms held. It has narrow (0001) terraces, between steps of both close-packed sorts. In rev-vdW-DF2's tests of this slab with Cl, CO and an adatom, a finer k-mesh than the energies' moved an energy of adsorption by up to 0.01 eV (0.6%), a wider cell (where the site was the same) by 0.01 eV (0.6%), and more held layers by 0.13 eV (7.0%), where the percentages are of those energies' mean size.", "method": "Plane-wave PAW DFT in our DFT code. rev-vdW-DF2 made the structures and vibrations, from starts that learned potentials proposed, and r²SCAN+rVV10, optB88-vdW and RPBE are single points on those structures. optB88-vdW is close kin to rev-vdW-DF2, so their agreement shows little, and RPBE has no dispersion, so it binds large fragments too weakly. A star marks what is adsorbed. Each fragment is alone in its cell on a clean face, where a film that grows is crowded and rough. Energies are electronic, with no zero-point energy unless they say so. The slab is Ru80, with its lowest 40 atoms held, in a cell of 1.35 nm² by 22.5 Å, with a dipole correction. Its k-mesh is 2×2 shifted for structures and 3×3 for energies, which are extrapolated from a Gaussian smearing of 0.2 eV. Each energy had a search for lower electronic states. rev-vdW-DF2's also tested for a magnet, and the other methods have spin only where it found one. Wavenumbers are with the slab held still, so by the reduced mass the stretch of a bond to one of its atoms is too low, by up to about half where that atom is much the lighter. Reactants and products are each at their lowest found, and apart, from runs that aren't among those timed here. Atoms count as bonded within 1.22 times the sum of their covalent radii plus 0.1 Å, and hollows of different stacking aren't told apart.", "search": "The learned potential PET-MAD began 18 scans and 40 guesses with the bonds half made, and refined the lowest, which it also tried at 24 other places. Another learned potential climbed from 32 copies of the lowest tops. DFT tried 3 of the lowest paths, and a lower one may exist. Moves between sites and conformers are taken to be faster than the step. One calculator jumped between all these structures, which is the likely cause of any warning on its trajectory's energy.", "known_errors": ["Against 15 barriers of small molecules on Ru, Rh, Ir and NiAl, derived from measurements (three are those of functionals that match molecular beams, one of them RPBE), the mean absolute error was 0.41 eV (46% of the mean size) in rev-vdW-DF2, 0.50 (55%) in r²SCAN+rVV10, 0.35 (39%) in optB88-vdW and 0.16 (18%) in RPBE. On average rev-vdW-DF2 put the 7 from the gas 0.56 eV (77%) too low, the 5 splittings on the surface 0.29 eV (31%) too low and the 3 recombinations 0.28 eV (22%) too high. In rev-vdW-DF2, 29 differences between them of over 0.2 eV (0.87 on average) were 58% off, and 86% had the right sign. So rev-vdW-DF2 missed our pass mark (0.2 eV and 25%, with differences under 50% off and 85% right in sign). RPBE met it. Trends between faces are barely tested. No measured case had a halogen, a precursor or a large ligand, or was on Mo or a silicide.", "A random 162 steps were searched again on PET-MAD alone, about three times as hard and from another seed. In rev-vdW-DF2 its top was over 0.1 eV lower (about 14% of a typical barrier) in 24, and that much higher in 11. Only 10 of the lower ones were converged saddles that lead to the products, and those were at most 0.5 eV lower.", "As a test of the program alone, VASP made r²SCAN+rVV10 single points on the same structures for 1099 steps of smaller fragments without spin. Its barriers differed from our DFT code's by a mean 0.004 eV (0.6% of their mean size), and by at most 0.03."], "outcome": "The top is a saddle that was converged on DFT's forces, with a negative curvature along its mode. DFT relaxations from its two sides gave the structures before and after it. Those could stop at 0.05 eV/Å, so either may be a shelf and no true minimum.", "top_above_the_reactants_eV": {"rev-vdW-DF2": 0.98, "r²SCAN+rVV10": 1.07, "optB88-vdW": 1.09, "RPBE": 1.14, "range": "0.16 eV, 15% of their mean size (0.11 eV without RPBE)"}, "reaction_energy_eV": {"rev-vdW-DF2": -1.03, "r²SCAN+rVV10": -1.12, "optB88-vdW": -0.98, "RPBE": -0.98, "range": "0.14 eV, 14% of their mean size (0.14 eV without RPBE)", "signs": "agree"}, "rates": {"about": "By transition-state theory, at kT/h over the highest in free energy of the top and the two sides, with no tunnelling, diffusion or count of equivalent paths. Where two fragments meet, a constant is per site, and is to be multiplied by both coverages. The adsorbate's atoms vibrate harmonically on a rigid slab, with imaginary modes and those under 50 cm⁻¹ raised to that, which understates the entropy of what is loosely bound.", "°C": [200, 300, 400], "forward": {"rev-vdW-DF2_zero_point_change_to_the_top_eV": -0.13, "rev-vdW-DF2_prefactor_over_the_top_at_300_°C_per_s": "2.0e+13", "log10_rate_constant_per_s": {"rev-vdW-DF2": [4.2, 5.8, 7.0], "r²SCAN+rVV10": [3.2, 5.1, 6.4], "optB88-vdW": [2.9, 4.8, 6.2], "RPBE": [2.5, 4.5, 5.9], "range": [1.7, 1.3, 1.1], "range_without_RPBE": [1.3, 1.0, 0.8]}}, "backward": {"rev-vdW-DF2_zero_point_change_to_the_top_eV": -0.03, "rev-vdW-DF2_prefactor_over_the_top_at_300_°C_per_s": "9.0e+12", "log10_rate_constant_per_s": {"rev-vdW-DF2": [-8.2, -4.5, -1.8], "r²SCAN+rVV10": [-10.0, -6.0, -3.1], "optB88-vdW": [-8.9, -5.0, -2.3], "RPBE": [-9.3, -5.4, -2.6], "range": [1.8, 1.5, 1.3], "range_without_RPBE": [1.8, 1.5, 1.3]}}}, "in_rev-vdW-DF2": {"apart": {"CHCCHC*": "C to 3 Ru; C to 1 Ru; C to 2 Ru (×2)", "CHC*": "C to 3 Ru; C to 2 Ru"}, "along_the_path": {"before": {"eV_against_the_top_on_the_structures_mesh": -0.35, "parting_C2–C4_Å": 1.48, "bonded": "C to 4 Ru; C to 2 Ru (×3)"}, "top": {"eV_against_the_top_on_the_structures_mesh": 0.0, "parting_C2–C4_Å": 1.78, "bonded": "C to 4 Ru; C to 2 Ru (×2); C to 3 Ru"}, "after": {"eV_against_the_top_on_the_structures_mesh": -1.39, "parting_C2–C4_Å": 3.42, "bonded": "C to 4 Ru; C to 2 Ru (×2); C to 3 Ru"}}, "at_the_top": {"bonds_to_the_slab_Å": {"C1–Ru(s)": [2.12, 2.18, 2.18, 2.18], "C2–Ru(s)": [2.15, 2.31], "C4–Ru(s)": [2.08, 2.09, 2.39], "C5–Ru(s)": [2.07, 2.21]}, "own_bonds_Å": {"C1–C2": 1.46, "C2–H3": 1.1, "C2–C4": 1.78, "C4–C5": 1.44, "C5–H6": 1.11}, "bader_charge_e": -1.32, "bader_charges_e": {"C1": -0.53, "C2": -0.2, "H3": 0.1, "C4": -0.42, "C5": -0.33, "H6": 0.06}, "work_function_eV": {"clean": 4.87, "with_it": 4.71}, "d_band_centre_of_the_bonded_atoms_when_clean_eV": -1.45, "largest_move_of_a_slab_atom_Å": 0.11, "wavenumbers_cm-1": "499i 232 241 264 337 368 408 456 483 528 612 696 945 1004 1045 1081 2899 2974", "structure_Å": "C1 0.00 0.00 0.13; C2 -1.27 0.55 0.59; H3 -1.62 0.52 1.63; C4 -1.18 2.28 0.19; C5 -0.02 2.87 0.81; H6 -0.04 3.03 1.90; Ru(s) -0.68 1.23 -1.54; Ru(s) -0.41 -1.42 -1.47; Ru(s) 1.51 1.56 -0.10; Ru(s) 1.79 -1.12 -0.12; Ru(s) -2.80 -0.29 -0.66; Ru(s) -1.01 3.98 -1.48; Ru(s) -3.09 2.40 -0.65; Ru(s) 1.27 4.19 -0.12"}}, "run_times": ["a search for a fragment's poses with the learned potential PET-MAD (86 atoms): 573 s on 16 vCPUs (AMD EPYC).", "a search for a step's saddles with the learned potential PET-MAD (86 atoms): 1,086 s on 16 vCPUs (AMD EPYC).", "rev-vdW-DF2 search for a saddle and its ends in our DFT code, with the learned potential PET-MAD choosing the steps (86 atoms): 1,210 s on 16 vCPUs (AMD EPYC).", "rev-vdW-DF2 relaxation of a slab in our DFT code (80 atoms): 45 s on 16 vCPUs (AMD EPYC).", "rev-vdW-DF2 single point on a slab in our DFT code, with a search for lower electronic states, 3 runs (80 to 86 atoms): 29 to 466 s each on 16 vCPUs (AMD EPYC).", "r²SCAN+rVV10 single point on a slab in our DFT code, with a search for lower electronic states, 2 runs (80 to 86 atoms): 156 to 276 s each on 16 vCPUs (AMD EPYC, Intel Xeon).", "optB88-vdW single point on a slab in our DFT code, with a search for lower electronic states, 2 runs (80 to 86 atoms): 54 to 336 s each on 16 vCPUs (AMD EPYC, Intel Xeon).", "RPBE single point on a slab in our DFT code, with a search for lower electronic states, 2 runs (80 to 86 atoms): 37 to 66 s each on 16 vCPUs (AMD EPYC).", "searches for saddles and their ends with a learned potential, and not DFT (86 atoms): 18 s on one shared H100.", "rev-vdW-DF2 force constants of an adsorbate by finite differences in our DFT code (86 atoms): 1,426 s on 16 vCPUs (AMD EPYC)."]}